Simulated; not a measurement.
{"formula": "LuO(OH)", "space_group": "P2_1/m", "property": "refractive index and optical absorption", "method": {"name": "r²SCAN by independent particles, moved to HSE06's gap, without excitons, local fields, phonons or spin–orbit coupling", "program": "dft", "known_error": "In our tests on 54 crystals with direct gaps over 1.2 eV, it missed the refractive index measured below the gap by 3% on average, while Abbe numbers were about a quarter too high, and absorption near the edge was often only half the measured."}, "notes": ["r²SCAN puts lutetium's filled 4f level too high, so it may form the valence top here or mix into it, where a real crystal's doesn't.", "The remaining notes are on the crystal's structure and ground state.", "The gap in r²SCAN is typically 20 to 30% too narrow, by our tests."], "caution": "Some of these results are doubtful; see the notes after them.", "values": {"refractive_index_at_long_wavelengths": 1.87, "electronic_permittivity": 3.49, "refractive_index_at_589_nm": 1.89, "refractive_index_at_589_nm_by_polarisation": {"perpendicular to the ab plane": 1.86, "along a": 1.91, "along b": 1.91}, "birefringence_at_long_wavelengths": 0.045, "birefringence_at_589_nm": 0.048, "abbe_number": 55, "onset_of_direct_absorption_at_1_per_μm_eV": 6.03, "onset_above_band_gap_eV": 0.44, "onset_of_direct_absorption_at_10_per_μm_eV": 6.69, "direct_absorption_at_589_nm_per_μm": 0, "efficiency_of_an_ideal_solar_cell_0.5_μm_thick_by_direct_absorption_percent": 0.0}, "structure": {"cell": {"a": 4.247, "b": 3.54, "c": 5.83, "beta": 109.42}, "sites": [["Lu", "2e", 0.1665, 0.25, 0.3118], ["O", "2e", 0.7321, 0.25, 0.4459], ["O", "2e", 0.7507, 0.25, 0.938], ["H", "2e", 0.5174, 0.25, 0.9206]], "relaxed_in": "r²SCAN", "starting_structure": "a calculated one from the Open Quantum Materials Database"}, "ground_state": {"method": "r²SCAN", "program": "dft", "energy_above_hull_meV_per_atom": 0, "magnetic_order": "none"}, "notes_on_the_results": {"notes": ["Every transition is moved up by 1.17 eV, which makes the least direct gap 5.60 eV, as in HSE06. That is also its band gap, to within 0.02 eV.", "The transition across r²SCAN's least direct gap, at Γ, is weak: its Kane energy 2|p|²/m is 0.63 eV, as a mean over polarisations. The first transition at that point whose mean Kane energy is 1 eV or more lies 0.41 eV higher.", "Direct absorption that is under 1 per μm, but can still matter in a thick piece, begins at the least direct gap of 5.60 eV.", "Some polarisation reaches 1 per μm at 5.70 eV, and at 6.30 eV all of them do, a spread of 0.60 eV. The first polarisation lies at 6° from a and the last nearly perpendicular to the ab plane, 74° apart.", "Up to 13 eV, the mean ε₂, smoothed by 0.1 eV, has a peak of 4.8 at 10.1 eV.", "Spin–orbit coupling, which is left out, narrows the band gap by 0.09 eV, and may move the onsets by as much.", "The onsets share the error of HSE06's gap. In our tests on crystals other than halides to which it gave 4 to 6 eV, HSE06 missed 14 measured band gaps by 0.4 eV on average, nearly always too narrow, and 28 edges of absorption by as much, either way."]}, "run_times": {"this_property": ["HSE06 single point with band energies (8 atoms, 80 k-points, bands at 1 k-point): 10 s on 16 vCPUs (AMD EPYC).", "r²SCAN single point with independent-particle optics (8 atoms, 210 k-points, 105-point k-mesh for the optics, 69 bands, k·p interpolation between the k-points): 27 s on 4 vCPUs (AMD EPYC).", "r²SCAN single point with independent-particle optics (8 atoms, 210 k-points, 1 k-point for the optics, 24 empty bands): 11 s on 4 vCPUs (AMD EPYC).", "Together these used 5.2 vCPU-minutes."]}}